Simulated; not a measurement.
{"formula": "LaY3", "space_group": "P-6m2", "property": "a calculation that gave no result", "of": {"calculation": "a calculation of field gradients", "settings": {"element": "La", "spin_orbit": false}}, "method": {"name": "a calculation of field gradients, for the crystal as relaxed in r²SCAN", "program": "dft"}, "notes": ["The remaining notes are on the crystal's structure and ground state.", "r²SCAN can give a metal moments that are too large, or that the real one lacks, and can choose the wrong order."], "caution": "The crystal's structure or ground state is in some doubt; see the notes after the results.", "structure": {"cell": {"a": 3.692, "c": 11.824}, "sites": [["La", "1a", 0, 0, 0], ["Y", "1b", 0, 0, 0.5], ["Y", "2h", "1/3", "2/3", 0.2576]], "relaxed_in": "r²SCAN", "starting_structure": "a calculated one from the Alexandria database"}, "ground_state": {"method": "r²SCAN", "program": "dft", "energy_above_hull_meV_per_atom": 29, "magnetic_order": "ferrimagnetic", "kind_of_order_is_decided_in_this_method": false}, "notes_on_the_results": {"notes": ["The electrons settled in another state when they were calculated again.", "The remaining notes are on the crystal's structure and ground state.", "The magnetic order is undecided, since the lowest states are too close to rank with confidence.", "In its magnetic order, a distortion shifts atoms by up to 0.02 Å, which is averaged out in the structure that is given."]}, "run_times": {"this_calculation": ["r²SCAN single point with electric field gradients, 3 runs (4 atoms, spin-polarised): from 3.8 min (3,388 k-points) to 13 min (7,200 k-points) on 16 vCPUs (Intel Xeon), summing to 23 min."]}}